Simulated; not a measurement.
{"series": "Responses to fields and strains: HfO2 with 2n Al on cation sites, n Ce on cation sites and n anion vacancies, in a cell of 32 formula units, stress-free", "what_changes": "the number n", "about": "These values are gathered from the members' own records, and the series may have further members that aren't given here. A pair of members is compared in the methods that have both. The methods disagree on it if two put it in opposite orders, each by more than any stated margin, and it's otherwise too close to tell if one is within that margin. Signs are counted likewise. A percentage is null where the mean size is within the margin. Agreement between methods doesn't show that they're right.", "quantities": [{"quantity": "the polar phase's mean static permittivity", "methods_and_checks": ["DFT, for one domain at 0 K, from structures that the learned potential PET-MAD proposed. Each functional has its own relaxations. Against measurements, the static permittivity of stress-free cells in r²SCAN+rVV10 had errors of −31 to +145% (8 values) in HfO2 and its alloys and −11 to +27% (6 values) in ZrO2 and its alloys."], "members": [{"member": "n = 0 (Hf32O64)", "r²SCAN+rVV10": 20.9, "r²SCAN": 21.6, "PBEsol": 22.3, "LDA": 21.1, "HSE06": 20.8}, {"member": "n = 1 (Hf29Al2CeO63)", "r²SCAN+rVV10": 22.5, "r²SCAN": 23.1, "PBEsol": 24.1, "LDA": 23.1, "HSE06": 22.4}, {"member": "n = 2 (Hf26Al4Ce2O62)", "note": "In HSE06 the polar cell lies 25% of the way from the pure phase to the tetragonal phase, so its piezoelectric constants can be far from an undistorted one's. In r²SCAN the polar cell would deform if it were wholly free, so its permittivity is only that of a held cell.", "r²SCAN+rVV10": 24.6, "PBEsol": 26.3, "LDA": 24.5, "HSE06": 25.8}]}, {"quantity": "the polar phase's e33, in C/m²", "methods_and_checks": ["DFT, for one domain at 0 K, from structures that the learned potential PET-MAD proposed. Each functional has its own relaxations. Signs are for an axis along the polarisation, as counted from the fluorite structure. This quantity wasn't checked against measurements in HfO2 or ZrO2."], "members": [{"member": "n = 0 (Hf32O64)", "r²SCAN+rVV10": -1.4, "r²SCAN": -1.27, "PBEsol": -1.34, "LDA": -1.47, "HSE06": -1.3}, {"member": "n = 1 (Hf29Al2CeO63)", "r²SCAN+rVV10": -1.56, "r²SCAN": -1.41, "PBEsol": -1.55, "LDA": -1.73, "HSE06": -1.4}, {"member": "n = 2 (Hf26Al4Ce2O62)", "note": "In HSE06 the polar cell lies 25% of the way from the pure phase to the tetragonal phase, so its piezoelectric constants can be far from an undistorted one's. In r²SCAN the polar cell would deform if it were wholly free.", "PBEsol": -2.34, "LDA": -2.39, "HSE06": -2.74}]}, {"quantity": "the polar phase's d33 with its plane clamped, in pm/V", "methods_and_checks": ["DFT, for one domain at 0 K, from structures that the learned potential PET-MAD proposed. Each functional has its own relaxations. Signs are for an axis along the polarisation, as counted from the fluorite structure. This quantity wasn't checked against measurements in HfO2 or ZrO2."], "members": [{"member": "n = 0 (Hf32O64)", "r²SCAN+rVV10": -3.42, "r²SCAN": -3.1, "PBEsol": -3.42, "LDA": -3.64, "HSE06": -3.11}, {"member": "n = 1 (Hf29Al2CeO63)", "r²SCAN+rVV10": -4.08, "r²SCAN": -3.66, "PBEsol": -4.27, "LDA": -4.64, "HSE06": -3.56}, {"member": "n = 2 (Hf26Al4Ce2O62)", "note": "In HSE06 the polar cell lies 25% of the way from the pure phase to the tetragonal phase, so its piezoelectric constants can be far from an undistorted one's. In r²SCAN the polar cell would deform if it were wholly free. The polar phase's softest strain has a modulus of 29 GPa in r²SCAN+rVV10, 19 GPa in PBEsol, 38 GPa in LDA and 30 GPa in HSE06, so the constants d that involve it are uncertain.", "PBEsol": -7.7, "LDA": -7.06, "HSE06": -8.52}]}, {"quantity": "the tetragonal phase's mean static permittivity", "methods_and_checks": ["DFT, for one domain at 0 K, from structures that the learned potential PET-MAD proposed. Each functional has its own relaxations. Against measurements, the static permittivity of stress-free cells in r²SCAN+rVV10 had errors of −31 to +145% (8 values) in HfO2 and its alloys and −11 to +27% (6 values) in ZrO2 and its alloys."], "members": [{"member": "n = 0 (Hf32O64)", "r²SCAN+rVV10": 79.6, "r²SCAN": 122.1, "PBEsol": 85.4, "LDA": 56.2, "HSE06": 81.3}, {"member": "n = 1 (Hf29Al2CeO63)", "note": "In every method the tetragonal cell has distorted with the cell's own period, and only 35 to 63% of the Hf and Zr that could have eight bonds keep them. That can halve its permittivity.", "r²SCAN+rVV10": 29.3, "r²SCAN": 30.1, "PBEsol": 30.9, "LDA": 35.5, "HSE06": 30.1}, {"member": "n = 2 (Hf26Al4Ce2O62)", "note": "In every method the tetragonal cell has distorted with the cell's own period, and only 41% of the Hf and Zr that could have eight bonds keep them. That can halve its permittivity.", "r²SCAN+rVV10": 26.7, "r²SCAN": 28.8, "PBEsol": 27.3, "LDA": 25.5, "HSE06": 25.2}], "agreement": {"margin": 0.6, "all methods": {"on_each_member's_sign": {"agree": 3, "disagree": 0}, "on_each_pair's_order": {"agree": 3, "disagree": 0}}, "r²SCAN against r²SCAN+rVV10": {"on_each_member's_sign": {"agree": 3, "disagree": 0}, "on_each_pair's_order": {"agree": 3, "disagree": 0}, "mean_difference": 15.1, "mean_absolute_difference_as_percent_of_the_mean_size": 33.5, "mean_absolute_difference_in_changes_between_members_as_percent_of_their_mean_size": 78.8}, "PBEsol against r²SCAN+rVV10": {"on_each_member's_sign": {"agree": 3, "disagree": 0}, "on_each_pair's_order": {"agree": 3, "disagree": 0}, "mean_difference": 2.67, "mean_absolute_difference_as_percent_of_the_mean_size": 5.9, "mean_absolute_difference_in_changes_between_members_as_percent_of_their_mean_size": 9.8}, "LDA against r²SCAN+rVV10": {"on_each_member's_sign": {"agree": 3, "disagree": 0}, "on_each_pair's_order": {"agree": 3, "disagree": 0}, "mean_difference": -6.13, "mean_absolute_difference_as_percent_of_the_mean_size": 22.7, "mean_absolute_difference_in_changes_between_members_as_percent_of_their_mean_size": 56.0}, "HSE06 against r²SCAN+rVV10": {"on_each_member's_sign": {"agree": 3, "disagree": 0}, "on_each_pair's_order": {"agree": 3, "disagree": 0}, "mean_difference": 0.333, "mean_absolute_difference_as_percent_of_the_mean_size": 2.9, "mean_absolute_difference_in_changes_between_members_as_percent_of_their_mean_size": 6.0}}}, {"quantity": "the monoclinic phase's mean static permittivity", "methods_and_checks": ["DFT, for one domain at 0 K, from structures that the learned potential PET-MAD proposed. Each functional has its own relaxations. Against measurements, the static permittivity of stress-free cells in r²SCAN+rVV10 had errors of −31 to +145% (8 values) in HfO2 and its alloys and −11 to +27% (6 values) in ZrO2 and its alloys."], "members": [{"member": "n = 0 (Hf32O64)", "r²SCAN+rVV10": 17.3, "r²SCAN": 17.6, "PBEsol": 18.2, "LDA": 17.5, "HSE06": 17.0}, {"member": "n = 1 (Hf29Al2CeO63)", "r²SCAN+rVV10": 18.1, "r²SCAN": 18.4, "PBEsol": 19.2, "LDA": 18.3, "HSE06": 17.8}, {"member": "n = 2 (Hf26Al4Ce2O62)", "r²SCAN+rVV10": 18.2, "r²SCAN": 18.6, "PBEsol": 19.3, "LDA": 18.6, "HSE06": 18.0}], "agreement": {"margin": 0.2, "all methods": {"on_each_member's_sign": {"agree": 3, "disagree": 0}, "on_each_pair's_order": {"agree": 2, "disagree": 0, "too_close_to_tell": 1}}, "r²SCAN against r²SCAN+rVV10": {"on_each_member's_sign": {"agree": 3, "disagree": 0}, "on_each_pair's_order": {"agree": 2, "disagree": 0, "too_close_to_tell": 1}, "mean_difference": 0.333, "mean_absolute_difference_as_percent_of_the_mean_size": 1.9, "mean_absolute_difference_in_changes_between_members_as_percent_of_their_mean_size": 11.1}, "PBEsol against r²SCAN+rVV10": {"on_each_member's_sign": {"agree": 3, "disagree": 0}, "on_each_pair's_order": {"agree": 2, "disagree": 0, "too_close_to_tell": 1}, "mean_difference": 1.03, "mean_absolute_difference_as_percent_of_the_mean_size": 5.8, "mean_absolute_difference_in_changes_between_members_as_percent_of_their_mean_size": 22.2}, "LDA against r²SCAN+rVV10": {"on_each_member's_sign": {"agree": 3, "disagree": 0}, "on_each_pair's_order": {"agree": 2, "disagree": 0, "too_close_to_tell": 1}, "mean_difference": 0.267, "mean_absolute_difference_as_percent_of_the_mean_size": 1.5, "mean_absolute_difference_in_changes_between_members_as_percent_of_their_mean_size": 22.2}, "HSE06 against r²SCAN+rVV10": {"on_each_member's_sign": {"agree": 3, "disagree": 0}, "on_each_pair's_order": {"agree": 2, "disagree": 0, "too_close_to_tell": 1}, "mean_difference": -0.267, "mean_absolute_difference_as_percent_of_the_mean_size": 1.5, "mean_absolute_difference_in_changes_between_members_as_percent_of_their_mean_size": 11.1}}}]}